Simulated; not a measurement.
{"formula": "Sr2YCoO6", "space_group": "I4/mmm", "property": "effective masses", "method": {"name": "r²SCAN+U without spin–orbit coupling or phonons, as the bare bands' conductivity masses, averaged over each edge's carriers at 300 K", "program": "The DFT code and BoltzTraP2 26.3.1"}, "notes": ["A carrier's mass is the harmonic mean over directions.", "The distance to the next band is the least at one k-point, among the states within 0.1 eV of the edge.", "The moments are held in their order, which a real crystal may have lost at 300 K. Another order, even of nearly the same energy, can halve or double a heavy mass.", "Values are capped at 50 mₑ. A heavier mass is only rough, and the interpolation's noise can make it far too light.", "These masses can depend strongly on the U, and with the same U two codes differed by a quarter in one of our tests. Real carriers in such a crystal may hop as small polarons, which are left out.", "The remaining notes are on the crystal's structure and ground state.", "In our tests on oxides, the gap in r²SCAN with a U missed measured ones by 0.5 eV on average, and was about as often too wide as too narrow.", "r²SCAN+U can choose the wrong magnetic order, or give one to a crystal that really has none."], "caution": "Some of these results are doubtful; see the notes after them.", "structure": {"cell": {"a": 5.716, "c": 7.912}, "sites": [["Sr", "4d", 0, 0.5, 0.25], ["Y", "2a", 0, 0, 0], ["Co", "2b", 0, 0, 0.5], ["O", "4e", 0, 0, 0.2754], ["O", "8h", 0.2677, 0.2677, 0]], "relaxed_in": "r²SCAN+U (U = 2.3 eV on Co)", "starting_structure": "a calculated one from the Materials Project"}, "values": {"electron_mass_mₑ": 23, "electron_masses_by_direction_mₑ": {"in the ab plane": 17, "along c": "over 50"}, "electron_density_of_states_mass_mₑ": 29, "effective_density_of_conduction_states_at_300_K_per_cm3": 4e+21, "distance_to_the_next_conduction_band_of_its_spin_eV": 0.0, "hole_mass_mₑ": 1.7, "hole_masses_by_direction_mₑ": {"in the ab plane": 1.2, "along c": "over 50"}, "hole_density_of_states_mass_mₑ": 2.7, "effective_density_of_valence_states_at_300_K_per_cm3": 1.1e+20, "distance_to_the_next_valence_band_of_its_spin_eV": 0.05}, "ground_state": {"method": "r²SCAN+U", "program": "dft", "energy_above_hull_meV_per_atom": 106, "magnetic_order": "antiferromagnetic"}, "notes_on_the_results": {"notes": ["Electrons: 16.7 mₑ in the ab plane and 98 along c, with a harmonic mean of 23.0. Their density-of-states mass, with all bands and valleys, is 29.4 mₑ. At the edge's own wavevector, the next band of its spin lies 0.09 eV higher. Among the states within 0.1 eV of the edge, that vertical distance falls to zero.", "Holes: 1.17 mₑ in the ab plane and 65 along c, with a harmonic mean of 1.74. Their density-of-states mass, with all bands and valleys, is 2.68 mₑ. At the edge's own wavevector, the next band of its spin lies 0.10 eV lower. Among the states within 0.1 eV of the edge, that vertical distance falls to about 0.05 eV.", "HSE06 puts a band edge in another valley, so the masses may differ from these.", "The gap of these bands, 0.71 eV, is well under HSE06's, 1.84, but HSE06 can overstate the gaps of such compounds, so either may be the nearer.", "The magnetic cell is twice as large as the crystal's primitive cell. That folds the bands, so the next band can be the same one, brought from another wavevector."], "on_the_method": {"known_error": "We have no test on magnets or on bands as narrow as its electrons', whose masses depend strongly on the functional and the U, and whose real carriers often hop as small polarons."}}, "run_times": {"this_property": ["r²SCAN+U single point with band energies, 7 runs (20 atoms, 150 k-points, spin-polarised): from 10 s (bands at 1 k-point) to 65 s (bands at 320 k-points) on 16 vCPUs (AMD EPYC), summing to 4.0 min.", "BoltzTraP2, band interpolation and Boltzmann transport (20 atoms, 16 bands, 437 irreducible k-points): 17 s on 4 vCPUs (AMD EPYC).", "Together these used 66 vCPU-minutes."]}}